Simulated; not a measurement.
{"series": "A metal's adatom takes a ligand from the terrace and desorbs (the metal and its face: Ta on Ta(110); the element that it takes: Cl; the atoms of that element that it already has: 1; its other ligands, which are O atoms: 0)", "what_changes": "the atoms of that element on the cell's terrace", "about": "These values are gathered from the members' own records, and the series may have further members that aren't given here. A pair of members is compared in the methods that have both. The methods disagree on it if two put it in opposite orders, each by more than any stated margin, and it's otherwise too close to tell if one is within that margin. Signs are counted likewise. A percentage is null where the mean size is within the margin. Agreement between methods doesn't show that they're right.", "quantities": [{"quantity": "the barrier to the ligand's uptake, from the lowest earlier minimum, in eV"}, {"quantity": "the reaction energy of the ligand's uptake, to the lowest adsorbed product found, in eV", "methods_and_checks": ["Plane-wave PAW DFT on slabs in the DFT code, with no zero-point terms. A learned potential proposed the structures, r²SCAN+rVV10 converged them, and any other method is a single point on those. This sort of step hasn't been checked against measurements. In a related check of 14 measured bonds of H, O, Cl and I atoms to metals, r²SCAN+rVV10 overbound by a mean 12% (28% in the four with a halogen), where RPBE erred by 5%. RPBE has no dispersion term, so can put a state that dispersion binds, as it does a large adsorbed molecule, far too high. The methods' agreement is therefore also counted without it."]}, {"quantity": "the desorption energy of the lowest adsorbed product found, in eV", "methods_and_checks": ["Plane-wave PAW DFT on slabs in the DFT code, with no zero-point terms. A learned potential proposed the structures, r²SCAN+rVV10 converged them, and any other method is a single point on those. This sort of step hasn't been checked against measurements. In a related check of 14 measured bonds of H, O, Cl and I atoms to metals, r²SCAN+rVV10 overbound by a mean 12% (28% in the four with a halogen), where RPBE erred by 5%. RPBE has no dispersion term, so can put a state that dispersion binds, as it does a large adsorbed molecule, far too high. The methods' agreement is therefore also counted without it."]}, {"quantity": "the reaction energy, to the product in the gas, in eV", "methods_and_checks": ["Plane-wave PAW DFT on slabs in the DFT code, with no zero-point terms. A learned potential proposed the structures, r²SCAN+rVV10 converged them, and any other method is a single point on those. This sort of step hasn't been checked against measurements. In a related check of 14 measured bonds of H, O, Cl and I atoms to metals, r²SCAN+rVV10 overbound by a mean 12% (28% in the four with a halogen), where RPBE erred by 5%. RPBE has no dispersion term, so can put a state that dispersion binds, as it does a large adsorbed molecule, far too high. The methods' agreement is therefore also counted without it."], "agreement": {"margin": 0.03, "all methods but RPBE": {"on_each_pair's_order": {"agree": 1, "disagree": 0}}, "all methods": {"on_each_pair's_order": {"agree": 1, "disagree": 0}}, "rev-vdW-DF2 against r²SCAN+rVV10": {"on_each_pair's_order": {"agree": 1, "disagree": 0}, "mean_difference": -0.195, "mean_absolute_difference_as_percent_of_the_mean_size": 3.3}, "RPBE against r²SCAN+rVV10": {"on_each_pair's_order": {"agree": 1, "disagree": 0}, "mean_difference": -1.79, "mean_absolute_difference_as_percent_of_the_mean_size": 30.2}}}]}